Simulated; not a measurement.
{"formula": "Tb3CuSnS7", "space_group": "P6_3", "property": "electronic permittivity and Born charges", "method": {"name": "HSE06 perturbation theory, with the ions held, on the structure from r²SCAN", "program": "our DFT code", "known_error": "In our tests of HSE06 on 19 crystals without moments, the electronic permittivity was typically 2% from the measured one, and at worst 35% too low, but no tested crystal had 4f in the core."}, "notes": ["The indices and the reflectance, at normal incidence, hold well below the gap and above the vibrations, and the polarisability is by Clausius and Mossotti's relation. A single permittivity is a mean over directions, and the single index and the reflectance follow from the mean electronic permittivity. The principal indices are listed lowest first, and the birefringence is their spread.", "Tensors have x along a and y in the plane of a and b, and a Born tensor is that of the atom at its site's listed position, with a row for each direction of the field. An element's sites are numbered in the structure's order.", "The structure's stability wasn't tested in HSE06.", "The values leave out spin–orbit coupling.", "The remaining notes are on the crystal's structure and ground state.", "Tb is calculated as trivalent, with its 4f electrons held in the core, so their moment and levels are left out. Its PAW file is pslibrary's, regenerated with an added f projector that was set by agreement with VASP.", "r²SCAN puts Cu's and Ag's filled d levels too high, so such a compound's gap is typically 0.6 to 1.1 eV too narrow, and can close.", "The ground state's values with spin–orbit coupling are our DFT code's without it, plus the changes that VASP finds in r²SCAN, since our DFT code can't add it with our PAW files that hold 4f electrons in the core."], "caution": "Some of these results are doubtful; see the notes after them.", "structure": {"cell": {"a": 9.756, "c": 6.251}, "sites": [["Tb", "6c", 0.1522, 0.3601, 0], ["Cu", "2a", 0, 0, 0.1122], ["Sn", "2b", "1/3", "2/3", 0.4342], ["S", "2b", "1/3", "2/3", 0.815], ["S", "6c", 0.0829, 0.5615, 0.2555], ["S", "6c", 0.1152, 0.2604, 0.5802]], "relaxed_in": "r²SCAN", "starting_structure": "a calculated one from the Materials Project"}, "values": {"electronic_permittivity": 6.68, "refractive_index": 2.58, "principal_refractive_indices": [2.574, 2.59, 2.59], "birefringence": 0.015, "reflectance_below_the_gap": 0.195, "electronic_polarisability_Å3_per_formula_unit": 40.2, "electronic_permittivity_tensor": [[6.71, 0, 0], [0, 6.71, 0], [0, 0, 6.63]], "born_charges_e": [{"site": "Tb", "mean": 4.04, "tensor": [[3.54, -0.08, 0.2], [0.03, 4.83, 0.38], [0.09, -0.23, 3.77]]}, {"site": "Cu", "mean": 0.3, "tensor": [[0.33, -0.04, 0], [0.04, 0.33, 0], [0, 0, 0.24]]}, {"site": "Sn", "mean": 3.37, "tensor": [[3.26, 0.1, 0], [-0.1, 3.26, 0], [0, 0, 3.58]]}, {"site": "S1", "mean": -2.24, "tensor": [[-2.12, -0.05, 0], [0.05, -2.12, 0], [0, 0, -2.48]]}, {"site": "S2", "mean": -2.21, "tensor": [[-2.39, 0.17, 0.11], [0.19, -2.28, -0.1], [0.41, -0.02, -1.96]]}, {"site": "S3", "mean": -2.31, "tensor": [[-2.91, -0.03, 0.11], [-0.16, -1.76, -0.34], [0.09, -0.23, -2.25]]}]}, "ground_state": {"method": "r²SCAN", "program": "our DFT code", "energy_above_hull_meV_per_atom": 1, "magnetic_order_without_4f_moments": "none"}, "notes_on_the_results": {"notes": ["The field's k-mesh was a little too coarse. So HSE06's response is corrected by two thirds of the change that r²SCAN shows from that mesh to a converged one, since HSE06's electronic permittivity changed by about that share in our tests. Uncorrected, the mean electronic permittivity is 6.55."]}, "run_times": {"this_property": ["Our DFT code, HSE06 single point (24 atoms, 12 k-points): 85 s on 16 vCPUs (Intel Xeon).", "Our DFT code, HSE06 DFPT permittivity and Born charges with their ground state (24 atoms, 12 k-points): 8.0 min on 32 vCPUs (AMD EPYC).", "Our DFT code, r²SCAN DFPT permittivity and Born charges with their ground state, 2 runs (24 atoms): 3.1 min (12 k-points) and 8.8 min (45 k-points, 288-point k-mesh for the field's response in a reduced basis) on 16 vCPUs.", "Together these used 7.8 vCPU-hours."]}}